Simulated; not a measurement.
{"material": "amorphous In₉₀Sn₅W₅ oxide", "family": "amorphous oxide semiconductors", "design": {"base": "In", "second": "Sn", "second_percent": 5, "third": "W", "third_percent": 5, "fourth": null, "fourth_percent": 0}, "nominal_atomic_percent": {"In": 34.62, "O": 61.54, "Sn": 1.92, "W": 1.92}, "method": "One cell of this glass, which learned potentials quenched from the melt and DFT then relaxed. One cell's values scatter about the glass's. Springs kept the hot anions from pairing. So fast a quench leaves more disorder than a real glass has, and the composition may really crystallise or unmix. VASP then calculated the cells in r²SCAN+rVV10 at one k-point, without spin. A cell counts as relaxed if no force is over 0.15 eV/Å. A learned potential proposes how the ions follow a strain or a field, and directions in which it slides are pinned. That can leave one cell's modulus a fifth too high. The moduli are Voigt's averages, an upper bound. Neighbours are counted within 1.32 times the cation's usual distance to its three nearest anions, and their means are over the cations. The mean bond length averages each kind of bond's median. The formation energy is from the elements' crystals and molecules, whose runs had their own cutoff and k-meshes, with no correction. The electrons' responses are plain r²SCAN's. The spectrum is of independent electrons on a finer mesh, with the empty bands raised by HSE06's shift. Tauc's line is fitted where α is 30,000 to 200,000 per cm, and no gap is given where it ends well below the cells' lowest transitions. The index is at 633 nm, from ε∞ in a finite field, with that spectrum's dispersion.", "check_against_measurements": {"summary": "Against measurements on dense films and bulk glasses of oxides and oxynitrides, this method's mean error, and its root-mean-square error in a change, were: density 1% low and 5% (45 cases); Young's modulus 18% low and 21% (29 cases); index 1% high and 3% (34 cases); dielectric constant κ 3% low and 37% (76 cases); Tauc gap 13% low and 23% (31 cases, and 1 with no value). Over amorphous materials of all sorts, they were 1% high and 2% for 50 bond lengths, and 1% high and 13% for 53 coordination numbers. No formation energy or thermal conductivity was compared.", "properties": {"density": {"bar": "met", "least_change_taken_as_resolved": "12%"}, "Young's modulus": {"bar": "missed, with an error in a change of 21% (23% among films), against a bar of 11% and 64% for predicting no change", "least_change_taken_as_resolved": "26%"}, "refractive index": {"bar": "missed, with an error in a change of 4.1% among films, against a bar of 3.5% and 19% for predicting no change", "least_change_taken_as_resolved": "7%"}, "dielectric constant κ": {"bar": "missed, with an error in a change of 37% (45% among films), against a bar of 15% and 90% for predicting no change", "least_change_taken_as_resolved": "57%"}, "mean bond length": {"bar": "missed, with an error in a change of 2.7% among films, against a bar of 2% and 22% for predicting no change", "least_change_taken_as_resolved": "4%"}, "mean coordination number": {"bar": "missed, with an error in a change of 13% (15% among films), against a bar of 10% and 69% for predicting no change", "least_change_taken_as_resolved": "17%"}}}, "atoms_in_the_cell": {"In": 34, "O": 61, "Sn": 2, "W": 2}, "density_g_per_cm3": 6.536, "youngs_modulus_gpa": 90.578, "mean_coordination": 5.342, "mean_bond_length_angstrom": 2.128, "formation_energy_ev_per_atom": -1.788, "bulk_modulus_gpa": 81.853, "shear_modulus_gpa": 34.426, "failures": [], "structure_from_the_learned_potential": {"cubic_cell_side_angstrom": 11.205, "positions_angstrom": {"In": [[4.825, 4.274, 0.46], [8.208, 4.708, 1.06], [10.045, 4.865, 9.319], [8.227, 9.747, 6.99], [10.879, 11.126, 5.544], [2.426, 1.539, 6.281], [2.894, 3.88, 3.832], [3.096, 7.013, 1.866], [4.97, 1.177, 8.436], [0.72, 9.583, 1.097], [1.574, 7.012, 10.013], [4.36, 6.319, 8.52], [10.707, 7.721, 7.026], [6.336, 1.095, 0.201], [6.662, 7.736, 1.769], [10.269, 1.805, 11.132], [0.861, 4.269, 1.137], [5.96, 7.165, 5.841], [7.04, 3.575, 9.305], [7.587, 1.68, 6.224], [4.871, 9.1, 10.472], [2.852, 0.901, 0.109], [0.812, 1.138, 2.954], [4.77, 3.9, 6.508], [6.176, 5.081, 3.434], [2.244, 3.503, 9.499], [8.814, 2.269, 3.007], [7.604, 7.035, 9.324], [2.828, 7.333, 5.062], [8.633, 4.999, 6.276], [10.23, 1.915, 7.991], [5.297, 1.696, 3.488], [1.152, 4.927, 6.878], [0.572, 10.408, 8.966]], "O": [[7.96, 5.16, 8.253], [4.084, 5.814, 6.412], [6.031, 7.438, 7.97], [4.603, 8.703, 1.414], [2.244, 11.05, 1.927], [10.862, 8.468, 3.029], [8.744, 6.79, 2.149], [6.803, 9.09, 5.63], [10.423, 5.682, 7.414], [7.197, 1.585, 4.206], [0.724, 0.596, 7.35], [6.212, 5.701, 1.374], [3.265, 5.88, 3.632], [6.749, 3.245, 0.346], [8.321, 1.041, 1.301], [9.967, 9.162, 0.251], [10.258, 1.261, 4.026], [6.611, 5.102, 5.541], [5.943, 7.149, 3.684], [4.123, 2.507, 5.048], [4.178, 8.445, 6.086], [6.569, 8.009, 10.864], [8.899, 8.21, 8.161], [3.846, 2.596, 10.672], [8.745, 5.832, 10.662], [3.773, 0.058, 7.09], [4.718, 10.932, 4.241], [1.715, 3.496, 5.538], [0.675, 8.373, 8.654], [9.203, 2.975, 9.63], [6.697, 1.533, 9.472], [0.471, 3.434, 8.297], [9.486, 6.5, 4.915], [4.612, 11.121, 10.267], [6.473, 0.004, 7.122], [1.58, 0.35, 4.727], [2.365, 5.466, 8.619], [1.732, 2.897, 2.469], [7.889, 9.48, 2.19], [9.164, 0.428, 6.81], [2.74, 8.595, 3.343], [1.079, 6.803, 5.888], [0.122, 5.659, 2.713], [3.554, 7.707, 9.819], [3.439, 2.689, 7.852], [4.814, 3.604, 2.691], [10.677, 0.109, 1.432], [1.147, 2.376, 11.013], [1.765, 10.461, 10.61], [5.312, 4.823, 9.62], [10.027, 3.335, 1.353], [2.925, 5.21, 0.788], [7.604, 10.461, 10.852], [8.055, 4.185, 3.088], [4.902, 0.576, 1.728], [9.187, 3.041, 6.418], [10.089, 9.296, 5.883], [6.23, 2.801, 7.336], [10.231, 0.428, 9.585], [0.477, 5.272, 10.558], [1.511, 7.755, 0.761]], "Sn": [[5.112, 10.171, 6.054], [3.865, 10.103, 2.673]], "W": [[10.141, 6.874, 3.255], [8.795, 10.344, 0.93]]}}, "structure_relaxed_by_dft": {"cubic_cell_side_angstrom": 11.17, "positions_angstrom": {"In": [[4.815, 4.257, 0.449], [8.189, 4.71, 1.069], [10.03, 4.847, 9.287], [8.198, 9.713, 6.957], [10.852, 11.09, 5.528], [2.413, 1.532, 6.267], [2.887, 3.859, 3.821], [3.121, 6.988, 1.832], [4.947, 1.179, 8.427], [0.712, 9.532, 1.119], [1.568, 6.994, 9.983], [4.338, 6.324, 8.492], [10.676, 7.682, 6.97], [6.314, 1.103, 0.208], [6.644, 7.724, 1.772], [10.228, 1.797, 11.107], [0.863, 4.253, 1.137], [5.939, 7.152, 5.826], [7.028, 3.565, 9.271], [7.563, 1.667, 6.216], [4.907, 9.076, 10.414], [2.835, 0.884, 0.102], [0.803, 1.133, 2.939], [4.762, 3.898, 6.508], [6.121, 5.069, 3.428], [2.248, 3.506, 9.477], [8.793, 2.284, 3.011], [7.594, 7.016, 9.288], [2.826, 7.3, 5.028], [8.601, 4.982, 6.244], [10.2, 1.9, 7.975], [5.284, 1.684, 3.483], [1.149, 4.897, 6.842], [0.547, 10.351, 8.943]], "O": [[7.916, 5.159, 8.213], [4.059, 5.808, 6.387], [6.004, 7.474, 7.957], [4.605, 8.69, 1.392], [2.235, 11.013, 1.924], [10.848, 8.462, 3.03], [8.728, 6.776, 2.14], [6.781, 9.066, 5.59], [10.391, 5.655, 7.385], [7.183, 1.582, 4.197], [0.727, 0.582, 7.337], [6.17, 5.692, 1.371], [3.294, 5.849, 3.6], [6.739, 3.251, 0.34], [8.291, 1.052, 1.295], [9.921, 9.119, 0.248], [10.226, 1.265, 4.026], [6.574, 5.085, 5.533], [5.919, 7.143, 3.679], [4.119, 2.505, 5.045], [4.143, 8.424, 6.082], [6.57, 7.957, 10.835], [8.883, 8.182, 8.125], [3.853, 2.57, 10.63], [8.73, 5.814, 10.626], [3.75, 0.055, 7.084], [4.701, 10.901, 4.238], [1.671, 3.462, 5.49], [0.682, 8.327, 8.601], [9.174, 2.966, 9.603], [6.692, 1.52, 9.446], [0.479, 3.414, 8.273], [9.432, 6.513, 4.918], [4.581, 11.084, 10.224], [6.454, 11.165, 7.121], [1.587, 0.345, 4.705], [2.352, 5.461, 8.582], [1.744, 2.876, 2.446], [7.862, 9.472, 2.202], [9.142, 0.421, 6.794], [2.739, 8.561, 3.32], [1.063, 6.758, 5.821], [0.13, 5.633, 2.727], [3.551, 7.688, 9.821], [3.419, 2.693, 7.826], [4.796, 3.575, 2.664], [10.63, 0.102, 1.43], [1.146, 2.355, 10.973], [1.736, 10.411, 10.586], [5.283, 4.803, 9.563], [10.004, 3.334, 1.369], [2.913, 5.181, 0.757], [7.539, 10.423, 10.814], [8.021, 4.195, 3.103], [4.884, 0.565, 1.721], [9.163, 3.03, 6.399], [10.053, 9.263, 5.844], [6.216, 2.789, 7.322], [10.18, 0.411, 9.568], [0.479, 5.255, 10.532], [1.498, 7.705, 0.77]], "Sn": [[5.088, 10.141, 6.048], [3.859, 10.073, 2.664]], "W": [[10.119, 6.864, 3.26], [8.758, 10.319, 0.916]]}}, "run_times": ["melt and quench on the learned potential PET-MAD-S 1.6 (with VASP's single points, to correct its pressure), 6 runs (99 to 101 atoms): 3,259 to 5,872 s each on 16 vCPUs (AMD EPYC).", "r²SCAN+rVV10 relaxation in VASP, 6 runs (99 to 101 atoms): 1,490 to 2,170 s each on 16 vCPUs (AMD EPYC, Intel Xeon).", "r²SCAN response to a field in VASP, 4 runs (99 to 101 atoms): 1,986 to 3,754 s each on 16 vCPUs (AMD EPYC).", "r²SCAN+rVV10 force constants in VASP, 4 runs (99 to 101 atoms): 904 to 1,573 s each on 16 vCPUs (AMD EPYC, Intel Xeon).", "r²SCAN+rVV10 elastic constants in VASP, 6 runs (99 to 101 atoms): 1,537 to 2,267 s each on 16 vCPUs (AMD EPYC, Intel Xeon).", "HSE06 levels in VASP, 4 runs (99 to 101 atoms): 292 to 334 s each on 16 vCPUs (AMD EPYC).", "r²SCAN optical spectrum in VASP, 4 runs (99 to 101 atoms): 1,619 to 2,103 s each on 16 vCPUs (AMD EPYC, Intel Xeon)."]}